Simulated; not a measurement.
{"formula": "C10H20CdN10O10", "space_group": "P-1", "property": "electric field gradients and quadrupole couplings", "method": {"name": "r²SCAN+rVV10", "program": "dft", "known_error": "In our tests on 74 crystals, 83 quadrupole couplings of various elements lay typically 10% from the measured ones, and within 25% four times in five, though small ones can be far off."}, "notes": ["The gradients are for atoms at rest. Vzz is the tensor's principal value of largest size. A coupling is the size of eQVzz/h, for the isotope's tabulated quadrupole moment Q (Stone, IAEA, INDC(NDS)-0833, 2021). A site's number counts its element's sites in the structure's order.", "Our tests had no ²H, and no ¹⁴N in a molecule. Where water or a CH₃, NH₃ or NH₄ group turns, a measured coupling is an average, and can be far smaller.", "The remaining notes are on the crystal's structure and ground state.", "In a crystal of molecules, the gap in r²SCAN+rVV10 was typically 35 to 45% narrower than by G₀W₀ in our tests."], "caution": "Some of these results are doubtful; see the notes after them.", "values": {"sites": {"Cd": {"Vzz_1e21_V_per_m2": 3.6, "asymmetry": 0.47}, "C1": {"Vzz_1e21_V_per_m2": 0.8, "asymmetry": 0.88}, "C2": {"Vzz_1e21_V_per_m2": -1.98, "asymmetry": 0.2}, "C3": {"Vzz_1e21_V_per_m2": 3.06, "asymmetry": 0.82}, "C4": {"Vzz_1e21_V_per_m2": 4.1, "asymmetry": 0.16}, "C5": {"Vzz_1e21_V_per_m2": 1.9, "asymmetry": 0.67}, "O1": {"Vzz_1e21_V_per_m2": -12.5, "asymmetry": 0.83, "isotope": "17O", "quadrupole_coupling_size_MHz": 7.73, "highest_NQR_line_MHz": 2.1}, "O2": {"Vzz_1e21_V_per_m2": -13.3, "asymmetry": 0.72, "isotope": "17O", "quadrupole_coupling_size_MHz": 8.2, "highest_NQR_line_MHz": 2.27}, "O3": {"Vzz_1e21_V_per_m2": -14.4, "asymmetry": 0.48, "isotope": "17O", "quadrupole_coupling_size_MHz": 8.94, "highest_NQR_line_MHz": 2.57}, "O4": {"Vzz_1e21_V_per_m2": -14.8, "asymmetry": 0.65, "isotope": "17O", "quadrupole_coupling_size_MHz": 9.16, "highest_NQR_line_MHz": 2.57}, "O5": {"Vzz_1e21_V_per_m2": -12.3, "asymmetry": 0.85, "isotope": "17O", "quadrupole_coupling_size_MHz": 7.59, "highest_NQR_line_MHz": 2.06}, "N1": {"Vzz_1e21_V_per_m2": -8.3, "asymmetry": 0.7, "Vzz_axis": "at 54° to its shortest bond (to N)", "isotope": "14N", "quadrupole_coupling_size_MHz": 4.1, "highest_NQR_line_MHz": 3.79}, "N2": {"Vzz_1e21_V_per_m2": -7.82, "asymmetry": 0.43, "Vzz_axis": "at 63° to its shortest bond (to N)", "isotope": "14N", "quadrupole_coupling_size_MHz": 3.87, "highest_NQR_line_MHz": 3.31}, "N3": {"Vzz_1e21_V_per_m2": -7.16, "asymmetry": 0.88, "Vzz_axis": "at 42° to its shortest bond (to C)", "isotope": "14N", "quadrupole_coupling_size_MHz": 3.54, "highest_NQR_line_MHz": 3.43}, "N4": {"Vzz_1e21_V_per_m2": -8.06, "asymmetry": 0.09, "Vzz_axis": "at 89° to its shortest bond (to C)", "isotope": "14N", "quadrupole_coupling_size_MHz": 3.98, "highest_NQR_line_MHz": 3.08}, "N5": {"Vzz_1e21_V_per_m2": -6.24, "asymmetry": 0.53, "Vzz_axis": "at 89° to the line to its nearest atom, an H", "isotope": "14N", "quadrupole_coupling_size_MHz": 3.08, "highest_NQR_line_MHz": 2.72}, "H1": {"Vzz_1e21_V_per_m2": 3.28, "asymmetry": 0.15, "isotope": "2H", "quadrupole_coupling_size_MHz": 0.227, "highest_NQR_line_MHz": 0.178}, "H2": {"Vzz_1e21_V_per_m2": 2.85, "asymmetry": 0.14, "isotope": "2H", "quadrupole_coupling_size_MHz": 0.197, "highest_NQR_line_MHz": 0.155}, "H3": {"Vzz_1e21_V_per_m2": 3.7, "asymmetry": 0.11, "isotope": "2H", "quadrupole_coupling_size_MHz": 0.256, "highest_NQR_line_MHz": 0.199}, "H4": {"Vzz_1e21_V_per_m2": 3.29, "asymmetry": 0.14, "isotope": "2H", "quadrupole_coupling_size_MHz": 0.228, "highest_NQR_line_MHz": 0.179}, "H5": {"Vzz_1e21_V_per_m2": 2.79, "asymmetry": 0.07, "isotope": "2H", "quadrupole_coupling_size_MHz": 0.193, "highest_NQR_line_MHz": 0.148}, "H6": {"Vzz_1e21_V_per_m2": 2.74, "asymmetry": 0.08, "isotope": "2H", "quadrupole_coupling_size_MHz": 0.19, "highest_NQR_line_MHz": 0.146}, "H7": {"Vzz_1e21_V_per_m2": 3.5, "asymmetry": 0.13, "isotope": "2H", "quadrupole_coupling_size_MHz": 0.242, "highest_NQR_line_MHz": 0.189}, "H8": {"Vzz_1e21_V_per_m2": 3.69, "asymmetry": 0.14, "isotope": "2H", "quadrupole_coupling_size_MHz": 0.255, "highest_NQR_line_MHz": 0.201}, "H9": {"Vzz_1e21_V_per_m2": 2.86, "asymmetry": 0.2, "isotope": "2H", "quadrupole_coupling_size_MHz": 0.197, "highest_NQR_line_MHz": 0.158}, "H10": {"Vzz_1e21_V_per_m2": 2.74, "asymmetry": 0.07, "isotope": "2H", "quadrupole_coupling_size_MHz": 0.189, "highest_NQR_line_MHz": 0.145}}}, "structure": {"cell": {"a": 6.579, "b": 8.61, "c": 8.963, "alpha": 87.28, "beta": 66.52, "gamma": 88.93}, "sites": [["Cd", "1a", 0, 0, 0], ["C", "2i", 0.2324, 0.6383, 0.4889], ["C", "2i", 0.2448, 0.4798, 0.5208], ["C", "2i", 0.3172, 0.7032, 0.3265], ["C", "2i", 0.3406, 0.2097, 0.4357], ["C", "2i", 0.4101, 0.4318, 0.2415], ["O", "2i", 0.0351, 0.9994, 0.7367], ["O", "2i", 0.1028, 0.2582, 0.957], ["O", "2i", 0.3209, 0.8422, 0.2836], ["O", "2i", 0.3627, 0.949, 0.918], ["O", "2i", 0.4835, 0.3442, 0.1265], ["N", "2i", 0.0889, 0.5915, 0.7471], ["N", "2i", 0.1329, 0.7041, 0.6347], ["N", "2i", 0.1555, 0.4512, 0.6818], ["N", "2i", 0.3357, 0.3765, 0.3999], ["N", "2i", 0.4011, 0.5899, 0.2132], ["H", "2i", 0.0375, 0.3273, 0.0485], ["H", "2i", 0.0636, 0.894, 0.692], ["H", "2i", 0.0932, 0.9557, 0.2778], ["H", "2i", 0.1139, 0.3169, 0.8573], ["H", "2i", 0.2273, 0.1496, 0.3964], ["H", "2i", 0.2872, 0.1903, 0.5663], ["H", "2i", 0.4323, 0.8471, 0.8913], ["H", "2i", 0.4729, 0.0291, 0.8625], ["H", "2i", 0.459, 0.6239, 0.092], ["H", "2i", 0.5077, 0.165, 0.3732]], "relaxed_in": "r²SCAN+rVV10", "starting_structure": "a measured one from the Crystallography Open Database"}, "ground_state": {"method": "r²SCAN+rVV10", "program": "dft", "energy_above_hull_meV_per_atom": 149, "magnetic_order": "none"}, "notes_on_the_results": {"notes": ["By Löwdin's projections, N1's p orbital along the axis of Vzz holds 1.45 electrons, and the two across it 1.08 each on average; N2's p orbital along the axis of Vzz holds 1.50 electrons, and the two across it 1.13 each on average; N4's p orbital along the axis of Vzz holds 1.55 electrons, and the two across it 1.19 each on average. These counts move charge from anions to cations, so they compare only between sites with like neighbours, and to about 0.03 electron. In our tests such counts followed large changes of a gradient, but not always those of about 10%.", "Where the asymmetry is near 1, Vzz's sign and axis say little.", "The remaining notes are on the crystal's structure and ground state.", "Its volume ends 5% smaller than in the measured structure from which it began. The calculation leaves out thermal and zero-point expansion."]}, "run_times": {"this_property": ["r²SCAN+rVV10 single point with electric field gradients (51 atoms, 90 k-points): 20 s on 16 vCPUs (AMD EPYC).", "r²SCAN+rVV10 single point (51 atoms, 90 k-points): 41 s on 16 vCPUs (AMD EPYC).", "Together these used 16 vCPU-minutes."]}}